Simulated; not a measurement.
{"formula": "Ca2Ni3AlGe4", "space_group": "P-4m2", "property": "electric field gradients and quadrupole couplings", "method": {"name": "r²SCAN", "program": "our DFT code", "known_error": "In our tests on 74 crystals, 83 quadrupole couplings of various elements lay typically 10% from the measured ones, and within 25% four times in five, though small ones can be far off."}, "notes": ["The gradients are for atoms at rest. Vzz is the tensor's principal value of largest size. A coupling is the size of eQVzz/h, for the isotope's tabulated quadrupole moment Q (Stone, IAEA, INDC(NDS)-0833, 2021). A site's number counts its element's sites in the structure's order."], "caution": "Some of these results are doubtful; see the notes after them.", "values": {"sites": {"Ca": {"Vzz_1e21_V_per_m2": 1.36, "asymmetry": 0.27, "isotope": "43Ca", "quadrupole_coupling_size_MHz": 1.34, "highest_NQR_line_MHz": 0.285}, "Ni1": {"Vzz_1e21_V_per_m2": null}, "Ni2": {"Vzz_1e21_V_per_m2": -2.39, "asymmetry": 0.05, "isotope": "61Ni", "quadrupole_coupling_size_MHz": 9.38, "highest_NQR_line_MHz": 4.69}, "Al": {"Vzz_1e21_V_per_m2": -0.71, "asymmetry": 0.0, "Vzz_axis": "along c", "isotope": "27Al", "quadrupole_coupling_size_MHz": 2.52, "highest_NQR_line_MHz": 0.755}, "Ge1": {"Vzz_1e21_V_per_m2": -8.74, "asymmetry": 0.0, "isotope": "73Ge", "quadrupole_coupling_size_MHz": 41.4, "highest_NQR_line_MHz": 6.9}, "Ge2": {"Vzz_1e21_V_per_m2": -7.73, "asymmetry": 0.0, "isotope": "73Ge", "quadrupole_coupling_size_MHz": 36.6, "highest_NQR_line_MHz": 6.11}, "Ge3": {"Vzz_1e21_V_per_m2": -1.21, "asymmetry": 0.7, "isotope": "73Ge", "quadrupole_coupling_size_MHz": 5.71, "highest_NQR_line_MHz": 0.913}}}, "structure": {"cell": {"a": 4.051, "c": 10.197}, "sites": [["Ca", "2g", 0, 0.5, 0.2586], ["Ni", "1a", 0, 0, 0], ["Ni", "2g", 0, 0.5, 0.6214], ["Al", "1b", 0.5, 0.5, 0], ["Ge", "1c", 0.5, 0.5, 0.5], ["Ge", "1d", 0, 0, 0.5], ["Ge", "2g", 0, 0.5, 0.8528]], "relaxed_in": "r²SCAN", "starting_structure": "a calculated one from the Alexandria database"}, "ground_state": {"method": "r²SCAN", "program": "our DFT code", "energy_above_hull_meV_per_atom": 59, "magnetic_order": "none"}, "notes_on_the_results": {"notes": ["In 10²¹ V/m², Vzz comes out as +0.16 (asymmetry 0.00) at Ni1. That isn't given as a value, since it changes much with the k-points.", "By Löwdin's projections, Al's p orbital along the axis of Vzz holds 0.75 electrons, and the two across it 0.74 each on average. These counts move charge from anions to cations, so they compare only between sites with like neighbours, and to about 0.03 electron. In our tests an imbalance of under 0.2 electron followed the gradient poorly.", "The gradient at Ni2 is less sure than the known error says. In our repeats of gradients over 0.3 × 10²¹ V/m² that passed our other checks, our DFT code's and VASP's sizes differed by over a quarter at 17 of 48 sites of Ni and 12 of 44 of Ir, against 4% of all others.", "At Ca, Ni2, Ge1, Ge2 and Ge3, a coarser mesh of k-points may change the gradient by up to a quarter, or by 0.04 × 10²¹ V/m² where it is small."]}, "run_times": {"this_property": ["Our DFT code, r²SCAN single point with electric field gradients (10 atoms, 2,312 k-points): 29 s on 16 vCPUs (AMD EPYC).", "Our DFT code, r²SCAN single point with electric field gradients (10 atoms, 1,152 k-points): 73 s on 4 vCPUs (AMD EPYC).", "Our DFT code, r²SCAN single point (10 atoms, 576 k-points): 58 s on 4 vCPUs (AMD EPYC).", "Together these used 16 vCPU-minutes."]}}